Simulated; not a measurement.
{"formula": "BaRhCu2", "space_group": "R3m", "property": "optical response and colour of a metal", "method": {"name": "r²SCAN", "program": "dft", "known_error": "In our tests on 21 metals, its reflectance near 633 nm missed the measured one by 4 percentage points in the median, but by 19 to 28 in copper, TiN and AuAl₂, and in an earlier test by 38 in VN."}, "notes": ["The spectrum is that of independent particles, without local fields or spin–orbit coupling. The free electrons' damping isn't calculated, but taken as 0.1 eV. The transitions between bands are smeared by 0.1 eV, and their lifetimes, which would smooth peaks and dips, are left out.", "A reflectance is a flat surface's at normal incidence, and the colour is that of its mirror reflection in daylight. They and ε are means over polarisations. The film is free-standing and has that mean ε, and the sunlight is AM1.5G. The sphere is far smaller than the wavelength, and a value for a range is a mean over photon energy. The dip is the lowest clear local minimum from 390 to 750 nm, and its place is only rough.", "r²SCAN puts the filled d bands of Cu too high, so any transitions from them begin too low, in a true metal by some tenths of an eV.", "The lowest plasmon is taken as the first energy at which ε₁ rises through zero with an ε₂ under 2, or under 5 if that zero is sharp. The strongest peak of energy loss can lie far higher."], "structure": {"cell": {"a": 4.318, "c": 16.189}, "sites": [["Ba", "3a", 0, 0, 0], ["Rh", "3a", 0, 0, 0.1816], ["Cu", "3a", 0, 0, 0.5025], ["Cu", "3a", 0, 0, 0.8173]], "relaxed_in": "r²SCAN", "starting_structure": "a calculated one from the Alexandria database"}, "values": {"unscreened_plasma_energy_of_free_electrons_eV": 4.28, "least_unscreened_plasma_energy_over_polarisations_eV": 2.34, "polarisation_of_plasmon_and_onset": "across c", "lowest_plasmon_eV": 6.37, "interband_onset_eV": null, "reflectance_percent": {"450 nm": 51, "550 nm": 53, "633 nm": 50, "650 nm": 49}, "permittivity_at_633_nm": {"ε1": 2.3, "ε2": 18}, "dip_in_reflectance": {"wavelength_nm": 690, "reflectance_percent": 48}, "interband_ε2": {"0.5 eV": 20, "0.75 eV": 19, "1 eV": 18, "1.25 eV": 15, "1.5 eV": 13, "2 eV": 17, "3 eV": 8.8, "5 eV": 3.9}, "colour_CIELAB": {"L*": 77, "a*": -2, "b*": 1, "C*": 2}, "sunlight_absorbed_by_an_opaque_piece_percent": 47, "daylight_through_a_10_nm_film_percent": 30, "width_of_hyperbolic_range_eV": 0.0, "absorption_of_a_small_sphere_in_water_um2_per_um3": {"400 to 700 nm": 19, "700 to 1350 nm": 5.9}, "mean_interband_ε2_from_800_to_2500_nm": 17}, "ground_state": {"method": "r²SCAN", "program": "dft", "energy_above_hull_meV_per_atom": 0, "magnetic_order": "none"}, "notes_on_the_results": {"notes": ["The free electrons' plasma energy is 4.28 eV (5.0 across c and 2.3 along c). The plasmon is given for light polarised across c, where the crystal conducts best. That polarisation's ε₁ first rises through zero at 1.81 eV, but with an ε₂ of 17 that is too damped to count as a plasmon. The lowest zero that is sharp, or has little loss, is the plasmon at 6.37 eV. By axis, the lowest plasmons are: 6.37 eV (a zero at 1.81 eV is too damped) across c and 0.58 eV along c.", "Up to 8 eV, the mean ε₂ of the transitions between bands has local peaks of 21 at 0.6 eV and 17 at 2.0 eV. For light polarised across c, the ε₂ of the transitions between bands is already over 1 at 0.3 eV, the lowest energy that is looked at, so no onset is given. A clear window, in which it stays under 1 just above the plasmon, is looked for only where the plasmon lies under 5 eV.", "At 633 nm, by axis, ε is −1.2 + 19i across c and 9.2 + 14i along c. Depending on the polarisation, it reflects 54% across c and 42% along c, a contrast of 12 points.", "Between 0.5 and 5 eV, a small sphere of it in water absorbs with its most prominent peak at 4.88 eV, where its cross-section for each volume is 119 μm² per μm³ and ε is −1.9 + 2.7i. The sphere's plasmon needs ε₁ near −3.5 and a small ε₂.", "From 1.87 eV to 3.70 eV, ε₁ is negative for one polarisation and positive for another, and that is the widest of several such stretches. But to count as hyperbolic it has to be larger in size than ε₂ in both, and no such range is 0.05 eV wide. Within that stretch it comes nearest at 2.74 eV, where ε is −5.6 + 9.5i across c and 7.0 + 12i along c."]}, "run_times": {"this_property": ["r²SCAN single point with independent-particle optics (4 atoms, 700 k-points, 175-point k-mesh for the optics, 70 bands, k·p interpolation between the k-points): 46 s on 4 vCPUs (AMD EPYC)."]}}